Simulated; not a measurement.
{"formula": "AcRuTlH6", "space_group": "P3m1", "property": "electric field gradients and quadrupole couplings", "method": {"name": "r²SCAN", "program": "dft", "known_error": "In our tests on 74 crystals, 83 quadrupole couplings of various elements lay typically 10% from the measured ones, and within 25% four times in five, though small ones can be far off."}, "notes": ["The gradients are for atoms at rest. Vzz is the tensor's principal value of largest size. A coupling is the size of eQVzz/h, for the isotope's tabulated quadrupole moment Q (Stone, IAEA, INDC(NDS)-0833, 2021). A site's number counts its element's sites in the structure's order.", "Spin–orbit coupling is left out, which can move the gradients at and beside Tl. In our tests it moved some heavy elements' by next to nothing, and Bi's in Bi₂Se₃ by over half.", "We haven't compared a gradient at Ac and Tl with measurement, so the known error doesn't cover it.", "Our tests had no ²H.", "The remaining notes are on the crystal's structure and ground state.", "The gap in r²SCAN is typically 20 to 30% too narrow, by our tests."], "values": {"sites": {"Ac": {"Vzz_1e21_V_per_m2": 16.2, "asymmetry": 0.0}, "Ru": {"Vzz_1e21_V_per_m2": -4.1, "asymmetry": 0.0, "isotope": "101Ru", "quadrupole_coupling_size_MHz": 45.6, "highest_NQR_line_MHz": 13.7}, "Tl": {"Vzz_1e21_V_per_m2": 4.85, "asymmetry": 0.0}, "H1": {"Vzz_1e21_V_per_m2": 0.96, "asymmetry": 0.02, "Vzz_axis": "towards a neighbouring Ru", "isotope": "2H", "quadrupole_coupling_size_MHz": 0.066, "highest_NQR_line_MHz": 0.05}, "H2": {"Vzz_1e21_V_per_m2": 0.91, "asymmetry": 0.56, "Vzz_axis": "towards a neighbouring Ru", "isotope": "2H", "quadrupole_coupling_size_MHz": 0.063, "highest_NQR_line_MHz": 0.056}}}, "structure": {"cell": {"a": 5.054, "c": 4.745}, "sites": [["Ac", "1a", 0, 0, 0], ["Ru", "1b", "1/3", "2/3", 0.3208], ["Tl", "1c", "2/3", "1/3", 0.5859], ["H", "3d", 0.1643, 0.8357, 0.5084], ["H", "3d", 0.488, 0.512, 0.1082]], "relaxed_in": "r²SCAN", "starting_structure": "a calculated one from the Alexandria database"}, "ground_state": {"method": "r²SCAN", "program": "dft", "energy_above_hull_meV_per_atom": 0, "magnetic_order": "none"}, "run_times": {"this_property": ["r²SCAN single point with electric field gradients (9 atoms, 486 k-points): 16 s on 4 vCPUs (Intel Xeon)."]}}